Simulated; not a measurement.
{"formula": "Hf2ON2", "space_group": "P1", "property": "spin–orbit splittings at the band edges", "method": {"name": "r²SCAN with spin–orbit coupling", "program": "dft", "known_error": "In our tests on 11 semiconductors with no atom heavier than tellurium, r²SCAN's split-off energies were typically 5% under the measured ones (in Carrier and Wei, arXiv:cond-mat/0403409), while its gaps are usually too narrow, and its spin splittings have had only one test against measurement (Sakano et al., arXiv:1205.3005)."}, "notes": ["The bands, and so the gap, were made self-consistent with spin–orbit coupling, with no atom moved.", "Coordinates of k are in the reciprocal axes of the conventional cell.", "The remaining notes are on the crystal's structure and ground state.", "The gap in r²SCAN is typically 20 to 30% too narrow, by our tests."], "caution": "The crystal's structure or ground state is in some doubt; see the notes after the results.", "structure": {"cell": {"a": 8.693, "b": 8.696, "c": 8.709, "alpha": 109.6, "beta": 109.27, "gamma": 109.42}, "sites": [["Hf", "1a", 0, 0, 0], ["Hf", "1a", 0.0063, 0.507, 0.5005], ["Hf", "1a", 0.0422, 0.7741, 0.3105], ["Hf", "1a", 0.2166, 0.7402, 0.0307], ["Hf", "1a", 0.2457, 0.5287, 0.2712], ["Hf", "1a", 0.2591, 0.0355, 0.7855], ["Hf", "1a", 0.2998, 0.3186, 0.5341], ["Hf", "1a", 0.4644, 0.2854, 0.2512], ["Hf", "1a", 0.4997, 0.5625, 0.058], ["Hf", "1a", 0.5095, 0.061, 0.5612], ["Hf", "1a", 0.5451, 0.7922, 0.8243], ["Hf", "1a", 0.7182, 0.2462, 0.0296], ["Hf", "1a", 0.7448, 0.0226, 0.2746], ["Hf", "1a", 0.7569, 0.5432, 0.782], ["Hf", "1a", 0.803, 0.8299, 0.5496], ["Hf", "1a", 0.9723, 0.2832, 0.746], ["O", "1a", 0.0313, 0.2581, 0.5185], ["O", "1a", 0.2389, 0.0724, 0.5471], ["O", "1a", 0.2709, 0.9996, 0.0224], ["O", "1a", 0.2834, 0.5749, 0.5563], ["O", "1a", 0.5324, 0.5703, 0.3312], ["O", "1a", 0.7261, 0.2728, 0.3005], ["O", "1a", 0.7728, 0.3066, 0.8329], ["O", "1a", 0.787, 0.7941, 0.2708], ["N", "1a", 0.0195, 0.7623, 0.554], ["N", "1a", 0.0344, 0.0818, 0.7986], ["N", "1a", 0.2169, 0.265, 0.2518], ["N", "1a", 0.2237, 0.4866, 0.0122], ["N", "1a", 0.2989, 0.8057, 0.3202], ["N", "1a", 0.4806, 0.9857, 0.7644], ["N", "1a", 0.4842, 0.813, 0.0503], ["N", "1a", 0.4979, 0.3056, 0.0179], ["N", "1a", 0.5123, 0.5193, 0.8142], ["N", "1a", 0.5303, 0.29, 0.5092], ["N", "1a", 0.7164, 0.0261, 0.5121], ["N", "1a", 0.7397, 0.758, 0.7324], ["N", "1a", 0.8013, 0.0466, 0.0601], ["N", "1a", 0.9804, 0.7739, 0.0561], ["N", "1a", 0.9816, 0.495, 0.2333], ["N", "1a", 0.9936, 0.5401, 0.7462]], "relaxed_in": "r²SCAN", "starting_structure": "a calculated one from the Materials Project"}, "values": {"r²SCAN_gap_without_the_coupling_eV": 2.41, "r²SCAN_gap_with_the_coupling_eV": 2.4, "valence_top_at": "zone-boundary point k = (0.5, −0.5, 0.5)", "conduction_bottom_at": "Γ", "valence_spin_splitting_meV": 0, "valence_spin_splitting_coefficient_α_eV_Å": 0.1, "conduction_spin_splitting_meV": 0, "conduction_spin_splitting_coefficient_α_eV_Å": 0.07}, "ground_state": {"method": "r²SCAN", "program": "dft", "energy_above_hull_meV_per_atom": 6, "magnetic_order": "none"}, "notes_on_the_results": {"notes": ["Without the coupling, neither edge is a threefold level that lies clear of the other bands, so no split-off energy is given.", "Spins at the valence edge: the band's two branches lie within 1 meV of each other. Near the zone-boundary point k = (0.5, −0.5, 0.5) they part by 2αk, with a linear coefficient α of 0.10 eV Å roughly across [0 2 1] and next to nothing along it. The spins mix Rashba's pattern with a radial one. Their component along any one axis makes up at most 57% of their squared length, with each direction of k weighted by its splitting squared. But the spin–orbit field that splits the branches keeps less to one axis than the spins do, since they follow it more fully along some axes than along others. The field's share, which is the largest α² over the sum of α² along α's three principal axes, is 53%, and counts as the overall share. Rashba's pattern makes up 81% of the spins' squared length, with the same weights.", "Spins at the conduction edge: the band's two branches lie within 1 meV of each other. Near Γ they part by 2αk, with a linear coefficient α of 0.07 eV Å roughly along [1 3 1] and next to nothing across it. The spins keep mostly to one axis, roughly along [1 0 −1]. Their component along it makes up 95% of their squared length, with each direction of k weighted by its splitting squared. Rashba's pattern makes up 62% of the spins' squared length, with the same weights.", "The remaining notes are on the crystal's structure and ground state.", "The crystal lies 6 meV per atom above another structure of this formula, one from the Materials Project in space group P1 too but with its atoms arranged differently."]}, "run_times": {"this_property": ["r²SCAN+SOC single point with band energies (40 atoms, 3×3×3 k-mesh, with a search for the band edges over many further k-points): 12 min on 16 vCPUs (Intel Xeon)."]}}